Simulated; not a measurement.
{"step": "Al(CH3)2Cl* → Al(CH3)2* + Cl*", "covered_by": "PF3*, 3 in the cell, or 3.3 a nm²", "face": "CoAl(110)", "about": "Part of a network of reactions for the thermal atomic layer deposition of CoAl on itself. The slab was cut from the crystal at rev-vdW-DF2's lattice (a = 2.839 Å), and is 6.2 Å thick, with its lowest 50% of atoms held and Al and Co outermost. It's the face that NiAl and RhAl have lowest in rev-vdW-DF2, and its surface energy is 5% above that of CoAl's own lowest, (210), at the middle of the film's range of chemical potentials. In rev-vdW-DF2's tests of this slab with Cl, CO and an adatom, a finer k-mesh than the energies' moved an energy of adsorption by up to 0.02 eV (0.8%), a wider cell (where the site was the same) by 0.006 eV (0.3%), and more held layers by 0.04 eV (1.9%), where the percentages are of those energies' mean size. The clean slab has no moment in rev-vdW-DF2, but r²SCAN+rVV10 has a magnetic state that is 41 meV an atom lower, which isn't used.", "method": "Plane-wave PAW DFT in our DFT code. rev-vdW-DF2 made the structures and vibrations, from starts that learned potentials proposed, and r²SCAN+rVV10, optB88-vdW and RPBE are single points on those structures. optB88-vdW is close kin to rev-vdW-DF2, so their agreement shows little. RPBE has no dispersion, so it binds large fragments too weakly, to the slab and to each other. A star marks what is adsorbed. Energies are electronic, with no zero-point energy unless they say so. PET-MAD ran with D3 dispersion. The slab is Al32Co32, with its lowest 32 atoms held, in a cell of 0.91 nm² by 25 Å, with a dipole correction. Its k-mesh is 2×2 shifted for structures and 3×3 shifted for energies, which are extrapolated from a Gaussian smearing of 0.2 eV. Each energy had a search for lower electronic states. rev-vdW-DF2's also tested for a magnet, and the other methods have spin only where it found one. In a bond or a structure the slab's atoms are marked (s) and the layer's (l), and z is from the slab's highest atom under the layer alone. Atoms count as bonded within 1.22 times the sum of their covalent radii plus 0.1 Å, and hollows of different stacking aren't told apart. Wavenumbers are with the slab held still, so by the reduced mass the stretch of a bond to one of its atoms is too low, by up to about half where that atom is much the lighter. The layer is held still too, so the stretch of a heavy atom's bond to one of its light atoms can be several times too low. The layer's copies are spectators, and whatever the equation names is added to them. Every structure has that same count, which stay whole on the slab but are arranged anew, and its energy is taken against the layer alone, as its own search arranged it, which needn't be the lowest way. What is added can squeeze the spectators into the rest of a small cell, which can cost more than on a wide face at this coverage. Only a metal atom that is added, bare or in a complex, may bond to spectators, and not if one of its ligands is their like. Any other bond to one counts as another species, and so as another step. Whether such a layer would form, or last at a process's temperature, isn't tested here. Each reactant and product is at its lowest found, in a cell of its own with the whole layer. But Al(CH3)2Cl* was sought by landing the free molecule, so a lower form may lie behind a barrier. A path may pass through such a form, and the values still count from the given one.", "the_layer_alone_in_rev-vdW-DF2": {"copies_by_their_bonds": {"P to 1 Co": 3}}, "search": "The learned potential PET-MAD began 18 scans and 40 guesses with the bonds half made, tried tops in 80 further arrangements of the spectators, and refined the lowest. DFT tried 3 of its lowest paths, and a lower one may exist. Moves between sites, of the spectators too, are taken to be faster than the step.", "known_errors": ["Against 15 barriers of small molecules on Ru, Rh, Ir and NiAl, derived from measurements (three are those of functionals that match molecular beams, one of them RPBE), the mean absolute error was 0.41 eV (46% of the mean size) in rev-vdW-DF2, 0.50 (55%) in r²SCAN+rVV10, 0.35 (39%) in optB88-vdW and 0.16 (18%) in RPBE. On average rev-vdW-DF2 put the 7 from the gas 0.56 eV (77%) too low, the 5 splittings on the surface 0.29 eV (31%) too low and the 3 recombinations 0.28 eV (22%) too high. In rev-vdW-DF2, 29 differences between them of over 0.2 eV (0.87 on average) were 58% off, and 86% had the right sign. So rev-vdW-DF2 missed our pass mark (0.2 eV and 25%, with differences under 50% off and 85% right in sign). RPBE met it. Trends between faces are barely tested. No measured case had a halogen, a precursor or a large ligand, or was on Mo or a silicide.", "In all 26 whole reactions that were checked against tabulated enthalpies (of metal halides, carbonyls and RuO₄), all four methods put the way from the gaseous precursor to the film too far uphill, by a mean 1.6 to 1.9 eV a molecule (47% to 57% of the mean size). Their spread doesn't show this error, and how it's shared among the steps is unknown.", "That check is of clean faces. Among spectators only two values were checked, water's binding among O on Ru and CO's barrier to burning among O on Rh (with 0.44 of a layer, against the measured 0.5), and the mean absolute error was 0.18 eV (20% of the mean size) in rev-vdW-DF2, 0.33 (37%) in r²SCAN+rVV10, 0.18 (21%) in optB88-vdW and 0.27 (30%) in RPBE. These are too few for a pass.", "A lower arrangement may exist. A fragment that is no step's reactant has seldom had such a start.", "Of 161 random states and tops on covered faces, a search twice as long from another seed found one lower by over 0.1 eV for 29 (18%), by 1.12 eV at most, and only a higher one for 25. It found one for 1 of the 2 that had none.", "In 14 random cases with no spin in the narrower cells, VASP's r²SCAN+rVV10 gave the saddles' heights over their two ends within 0.008 eV of this program's on average (1.0% of their mean size), and 0.04 eV at worst."], "outcome": "The top is a saddle that was converged on DFT's forces, with a negative curvature along its mode. DFT relaxations from its two sides gave the structures before and after it. Those could stop at 0.05 eV/Å, so either may be a shelf and no true minimum. The saddle's mode hardly changes the reacting Al–Cl distance, so it's mainly another motion, such as a turn, a slide or an approach to the slab.", "top_above_the_reactants_eV": {"covered": {"rev-vdW-DF2": 0.13, "r²SCAN+rVV10": 0.28, "optB88-vdW": 0.07, "RPBE": -0.06, "range": "0.34 eV, 252% of their mean size (0.21 eV without RPBE)"}, "clean": {"rev-vdW-DF2": 0.0, "r²SCAN+rVV10": 0.0, "optB88-vdW": 0.0, "RPBE": 0.0}}, "top_above_the_free_molecule_eV": {"covered": {"rev-vdW-DF2": -1.13, "r²SCAN+rVV10": -1.38, "optB88-vdW": -1.19, "RPBE": 0.42, "range": "1.80 eV, 175% of their mean size (0.25 eV without RPBE)", "signs": "differ, but only by RPBE's"}, "clean": {"rev-vdW-DF2": -1.55, "r²SCAN+rVV10": -1.72, "optB88-vdW": -1.54, "RPBE": -0.54}}, "rise_of_the_top_from_the_clean_face_eV": {"rev-vdW-DF2": 0.42, "r²SCAN+rVV10": 0.33, "optB88-vdW": 0.35, "RPBE": 0.96, "range": "0.63 eV, 122% of their mean size (0.09 eV without RPBE)", "signs": "agree"}, "entrance": "PET-MAD pressed the molecule through the layer onto the slab and lifted it off in several ways, and DFT relaxed only the highest point of the lowest one or two, with the height of its centre held and springs that keep its bonds from stretching far, which can raise it. A point whose layer then moved by over 0.8 Å is passed over, so the easiest way in may be lower. It lay 4.0 Å from the slab, and at -0.35 eV against the free molecule in rev-vdW-DF2. So no clear barrier over the gas was seen, but the potential may hide one further in. The layer moved by up to 0.7 Å in that relaxation, so a point further in may lie higher.", "rates": {"about": "By transition-state theory, at kT/h over the highest in free energy of the top and the two sides, with no tunnelling, diffusion or count of equivalent paths. Where two fragments meet, a constant is per site, and is to be multiplied by both coverages. The adsorbate's atoms vibrate harmonically on a rigid slab, with imaginary modes and those under 50 cm⁻¹ raised to that, which understates the entropy of what is loosely bound. They leave out the layer's own vibrations and the entropy of its arrangements. The products apart have no energy here, so no rise to them is counted.", "°C": [200, 300, 400], "forward": {"rev-vdW-DF2_zero_point_change_to_the_top_eV": 0.03, "rev-vdW-DF2_prefactor_over_the_top_at_300_°C_per_s": "2.1e+12", "log10_rate_constant_per_s": {"rev-vdW-DF2": [10.6, 10.9, 11.1], "r²SCAN+rVV10": [9.0, 9.6, 10.0], "optB88-vdW": [11.2, 11.4, 11.5], "RPBE": [12.6, 12.6, 12.5], "range": [3.6, 3.0, 2.5], "range_without_RPBE": [2.2, 1.8, 1.5]}}, "from_the_gas": {"about": "Of an ideal gas that is trapped at every collision, and then either leaves or takes this step, on 15 sites a nm². It assumes a free way to where the path begins, which may be a ready hole in the layer, so the real chance may be orders of magnitude lower.", "collisions_per_site_and_s_at_10_Pa": [8400.0, 7600.0, 7000.0], "log10_chance_per_collision_if_the_way_in_is_free": {"rev-vdW-DF2": [0.0, 0.0, 0.0], "r²SCAN+rVV10": [0.0, 0.0, 0.0], "optB88-vdW": [0.0, 0.0, 0.0], "RPBE": [-11.7, -10.7, -9.9], "range": [11.7, 10.7, 9.9], "range_without_RPBE": [0.0, 0.0, 0.0]}}}, "in_rev-vdW-DF2": {"apart": {"Al(CH3)2Cl*": "Al to 2 Al and 1 Co; Cl to 2 Al and 1 Co", "Al(CH3)2*": "Al to 2 Al and 2 Co"}, "along_the_path": {"before": {"eV_against_the_top_on_the_structures_mesh": -0.08, "parting_Al1–Cl10_Å": 2.42, "bonded": "Al to 1 Co; Cl to 1 Co"}, "top": {"eV_against_the_top_on_the_structures_mesh": 0.0, "parting_Al1–Cl10_Å": 2.69, "bonded": "Al to 1 Al and 1 Co; Cl to 1 Al and 1 Co"}, "after": {"eV_against_the_top_on_the_structures_mesh": -0.21, "parting_Al1–Cl10_Å": 3.2, "bonded": "Al to 2 Al and 2 Co; Cl to 1 Al and 2 Co"}}, "at_the_top": {"bonds_to_the_slab_Å": {"Al1–Co(s)": [2.52], "Al1–Al(s)": [2.99], "Cl10–Co(s)": [2.31], "Cl10–Al(s)": [2.51]}, "own_bonds_Å": {"Al1–C2": 1.98, "Al1–C6": 1.97, "Al1–Cl10": 2.69}, "bader_charge_e": -0.04, "bader_charges_e": {"Al1": 1.99, "C2": -0.7, "C6": -0.72, "Cl10": -0.67}, "work_function_eV": {"the_layer_alone": 5.49, "with_it": 5.37}, "moment_of_the_cell_μB": 0.21, "wavenumbers_cm-1": "27i 93 106 116 129 138 153 185 204 229 237 316 556 582 593 644 653 702 1155 1176 1390 1402 1409 1413 2930 2940 3005 3019 3031 3071", "to_the_nearest_spectators_Å": ["Cl10–F(l) 3.16", "Cl10–F(l) 3.25", "Cl10–P(l) 3.62"], "structure_Å": "Al1 0.00 0.00 2.26; C2 1.59 -0.72 3.20; H3 1.23 -1.51 3.88; H4 2.46 -1.12 2.65; H5 1.95 0.11 3.83; C6 -1.35 0.40 3.64; H7 -1.68 1.44 3.65; H8 -2.24 -0.25 3.60; H9 -0.84 0.19 4.59; Cl10 0.84 2.53 1.90; Al(s) 1.07 -1.61 -0.03; Co(s) 0.20 0.65 -0.17; Al(s) -0.63 3.02 -0.07; Co(s) 1.84 2.94 -0.13; F(l) 3.66 1.34 2.71; F(l) 2.17 5.33 2.87; P(l) -1.68 5.12 2.01"}}, "notes": ["The clean face's top is no saddle.", "Where a top lies below the reactants or the products, the barrier is only the rise to the higher of those.", "In RPBE the reactant lies above the free molecule at this structure, so barriers and rates from that state mean little there."], "doubts": ["Some of these results are doubtful; see the notes after them."], "notes_on_the_results": {"doubts": ["In rev-vdW-DF2 1 of 5 starts of Al(CH3)2Cl* on the clean face didn't stay as they were. The lowest of those became Al(CH3)Cl* + CH3*, 0.42 eV below the given state, which may be short-lived.", "On PET-MAD 31 of 112 starts of Al(CH3)2Cl* on the clean face broke up, so it may split as it lands. Its state is only the lowest that stayed whole.", "In rev-vdW-DF2 2 of 5 starts of Al(CH3)2* didn't stay as they were. The lowest of those became Al(CH3)* + CH3*, 0.63 eV below the given state, which may be short-lived.", "In rev-vdW-DF2 3 of 5 starts of Al(CH3)2* on the clean face didn't stay as they were. The lowest of those became Al(CH3)* + CH3*, 0.47 eV below the given state, which may be short-lived.", "The top has a moment, but r²SCAN+rVV10 would make the whole slab a magnet. So that method ran without spin, and its energy includes rev-vdW-DF2's change with spin, of -0.00 eV."]}, "run_times": ["a search for a fragment's layers with the learned potential PET-MAD (96 atoms): 2,030 s on 16 vCPUs (AMD EPYC).", "anneals by molecular dynamics, and relaxations with a learned potential, and not DFT (76 atoms): 91 s on one shared H100.", "relaxations with a learned potential, and not DFT (76 atoms): 1 s on one shared H100.", "rev-vdW-DF2 relaxation of a slab in our DFT code, 5 runs (76 atoms): 34 to 90 s each on 16 vCPUs (AMD EPYC, Intel Xeon).", "rev-vdW-DF2 single point on a slab in our DFT code, with a search for lower electronic states, 5 runs (76 to 86 atoms): 20 to 1,327 s each on 16 vCPUs (AMD EPYC, Intel Xeon).", "a search for a fragment's poses with the learned potential PET-MAD (74 atoms): 1,308 s on 16 vCPUs (AMD EPYC).", "a search for a step's saddles with the learned potential PET-MAD, 2 runs (74 to 86 atoms): 1,519 to 1,664 s each on 16 vCPUs (AMD EPYC).", "a search for a fragment's poses among spectators with the learned potential PET-MAD (86 atoms): 738 s on 16 vCPUs (Intel Xeon).", "rev-vdW-DF2 search for a saddle and its ends in our DFT code, with the learned potential PET-MAD choosing the steps (86 atoms): 891 s on 16 vCPUs (Intel Xeon).", "r²SCAN+rVV10 single point on a slab in our DFT code, with a search for lower electronic states, 2 runs (76 to 86 atoms): 233 to 369 s each on 16 vCPUs (Intel Xeon).", "optB88-vdW single point on a slab in our DFT code, with a search for lower electronic states, 2 runs (76 to 86 atoms): 37 to 529 s each on 16 vCPUs (AMD EPYC, Intel Xeon).", "RPBE single point on a slab in our DFT code, with a search for lower electronic states, 2 runs (76 to 86 atoms): 54 to 551 s each on 16 vCPUs (AMD EPYC, Intel Xeon).", "rev-vdW-DF2 force constants of an adsorbate by finite differences in our DFT code, 2 runs (86 atoms): 367 to 846 s each on 16 vCPUs (AMD EPYC, Intel Xeon)."]}